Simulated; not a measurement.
{"formula": "K3NbS4", "space_group": "Pnma", "property": "band gap", "method": {"name": "HSE06, without phonons or spin–orbit coupling, but for the values that name the coupling", "program": "dft", "known_error": "In our tests on 150 semiconductors to which it gave 1 to 4 eV, HSE06 missed the measured gap by 0.3 eV on average, and was up to about 1 eV too narrow in ionic ones."}, "values": {"band_gap_eV": 3.31, "gap_type": "direct", "valence_top_at": "Γ", "conduction_bottom_at": "Γ", "least_direct_gap_eV": 3.31, "band_gap_with_spin_orbit_eV": 3.31}, "structure": {"cell": {"a": 9.24, "b": 10.614, "c": 9.349}, "sites": [["K", "4c", 0.1346, 0.25, 0.0827], ["K", "8d", 0.0564, 0.5443, 0.289], ["Nb", "4c", 0.2138, 0.25, 0.5139], ["S", "4c", 0.1916, 0.25, 0.7561], ["S", "4c", 0.4879, 0.25, 0.0852], ["S", "8d", 0.1661, 0.5726, 0.9479]], "relaxed_in": "r²SCAN+rVV10", "starting_structure": "a calculated one from the Materials Project"}, "ground_state": {"method": "r²SCAN+rVV10", "program": "dft", "energy_above_hull_meV_per_atom": 0, "band_gap_eV": 2.68, "magnetic_order": "none"}, "notes_on_the_results": {"notes": ["Spin–orbit coupling doesn't change the gap in r²SCAN on this structure, and so is taken not to change HSE06's."]}, "run_times": {"this_property": ["HSE06 single point with band energies (32 atoms, 8 k-points, bands at 4 k-points): 49 s on 32 vCPUs (AMD EPYC).", "r²SCAN single point, 2 runs (32 atoms): 11 s (3×3×3 k-mesh) and 16 s (54 k-points) on 16 vCPUs (AMD EPYC).", "r²SCAN single point with band energies, 2 runs (32 atoms, 3×3×3 k-mesh): 13 s (bands at 4 k-points) and 28 s (bands at 47 k-points) on 16 vCPUs (AMD EPYC).", "r²SCAN+SOC single point with band energies (32 atoms, 3×3×3 k-mesh, with a search for the band edges over many further k-points): 61 s on 16 vCPUs (AMD EPYC).", "Together these used 61 vCPU-minutes.", "Of these, the runs added for a study of the band edges with spin–orbit coupling (methods run: r²SCAN, r²SCAN+SOC) used 34 vCPU-minutes.", "A calculation may also rest on runs that weren't added for it."]}}